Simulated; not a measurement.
{"formula": "CaRuIrGa2", "space_group": "P4/nmm", "property": "magnetic moments under pressure", "method": {"name": "r²SCAN, from cells of slightly less and more volume with the shape and atoms relaxed, at 0 K", "program": "dft", "known_error": "In our tests of r²SCAN on three strongly magnetic metals, the net moment's fall with pressure was within 12% of the measured one in two of them, but three times too small in YFe₂, and in 29 crystals whose d ln m/d ln V was 1 or more, another meta-GGA found no magnetic order in half, and typically differed by a factor of two in the rest."}, "notes": ["The values leave out spin–orbit coupling.", "The remaining notes are on the crystal's structure and ground state.", "The magnetic orders were compared without spin–orbit coupling, which is strong on Ru, and can change which is lowest.", "r²SCAN can give a metal moments that are too large, or that the real one lacks, and can choose the wrong order."], "caution": "Some of these results are doubtful; see the notes after them.", "values": {"log_moment_slope_with_log_volume": 0.59, "hydrostatic_bulk_modulus_GPa": 118}, "structure": {"origin_choice": 2, "cell": {"a": 4.083, "c": 10.837}, "sites": [["Ca", "2c", 0.25, 0.25, 0.2492], ["Ru", "2a", 0.75, 0.25, 0], ["Ir", "2c", 0.25, 0.25, 0.6327], ["Ga", "2b", 0.75, 0.25, 0.5], ["Ga", "2c", 0.25, 0.25, 0.862]], "relaxed_in": "r²SCAN", "starting_structure": "a calculated one from the Open Quantum Materials Database"}, "ground_state": {"method": "r²SCAN", "program": "dft", "energy_above_hull_meV_per_atom": 83, "magnetic_order": "ferromagnetic", "kind_of_order_is_decided_in_this_method": false}, "notes_on_the_results": {"notes": ["With 2% less and more volume (steps of 0.02 in ln V), and the shape and atoms relaxed, in the same magnetic order, the pressure changes by +2.45 and −2.27 GPa, which is a bulk modulus of 118 GPa. Each 1% of volume changes a by 0.51% and c by −0.03%.", "The integral of the spin density's size, which is 0.26 μB per atom, changes by −0.89% when squeezed and by +1.45% when stretched, so d ln m/d ln V is 0.59. The net moment changes by +0.008 and +0.001 μB per formula unit.", "Its elastic constants didn't settle whether the structure is mechanically stable, and these results are for it with its symmetry kept.", "The remaining notes are on the crystal's structure and ground state.", "The magnetic order is undecided, since the lowest states are too close to rank with confidence."]}, "run_times": {"this_property": ["r²SCAN relaxation in a fixed cell, 7 runs (10 atoms, 486 k-points, spin-polarised): from 15 s (1 step) to 43 s (2 steps) on 16 vCPUs (Intel Xeon), summing to 3.6 min."]}}